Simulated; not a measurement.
{"formula": "RbGdCuSe3", "space_group": "Cmcm", "property": "Bader charges", "method": {"name": "r²SCAN+rVV10, with Bader's analysis of the density", "program": "our DFT code", "known_error": "In our tests on over 100 crystals, our DFT code's and VASP's mean charges of an element differed by 0.01 e in the median, and by about 0.3 e at most, in perchlorates, where our DFT code's match a calculation with all the electrons."}, "notes": ["Sites are numbered by element in the order of the structure's list, and are given only where an element's atoms differ by 0.05 e or more.", "A Bader charge is not an oxidation state: in a salt it's usually smaller, and in an alloy it also counts how the atoms share the space.", "Our own script averages the atoms' charges, and gives any maximum of the density on a bond between two like atoms of a non-metal or metalloid to those atoms.", "Electrons between the atoms, as in an electride, count as an atom's unless the density has a maximum there."], "caution": "The crystal's structure or ground state is in some doubt; see the notes after the results.", "values": {"mean_charges_e": {"Rb": 0.81, "Gd": 1.82, "Cu": 0.42, "Se": -1.02}, "charges_of_unlike_sites_e": {"Se1": -0.97, "Se2": -1.04}, "mean_basin_volumes_Å3": {"Rb": 27.4, "Gd": 17.0, "Cu": 14.4, "Se": 35.1}}, "structure": {"cell": {"a": 4.089, "b": 14.672, "c": 10.942}, "sites": [["Rb", "4c", 0, 0.2596, 0.25], ["Gd", "4a", 0, 0, 0], ["Cu", "4c", 0, 0.542, 0.25], ["Se", "4c", 0, 0.9482, 0.25], ["Se", "8f", 0, 0.3715, 0.5626]], "relaxed_in": "r²SCAN+rVV10", "starting_structure": "a calculated one from the Alexandria database"}, "ground_state": {"method": "r²SCAN+rVV10", "program": "our DFT code", "energy_above_hull_meV_per_atom": 48, "magnetic_order": "antiferromagnetic"}, "notes_on_the_results": {"notes": ["The remaining notes are on the crystal's structure and ground state.", "r²SCAN+rVV10 can choose the wrong magnetic order in a metal."]}, "run_times": {"this_property": ["Our DFT code, r²SCAN+rVV10 single point with Bader charges (24 atoms, 144 k-points, spin-polarised): 2.4 min on 16 vCPUs (Intel Xeon)."]}}